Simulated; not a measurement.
{"formula": "MnScInS3", "space_group": "Cmcm", "property": "magnetic ordering temperature, exchange couplings and magnons", "method": {"name": "r²SCAN linear response, with a classical Monte Carlo", "program": "The DFT code and UppASD 6.0.2"}, "notes": ["These values belong to the calculated collinear order, which may well not be the real one, and another order would have others.", "The spins are turned slightly, with all the electrons free to relax, and the energy is mapped on E = −Σ J e·e over pairs of unit vectors, so a positive J favours parallel spins.", "The model leaves out anisotropy, which can hold a collinear order against a small gain.", "The Curie–Weiss temperature is much rougher than an ordering temperature, and can have the wrong sign where couplings compete.", "A coupling's neighbours are the number of such pairs that an atom of its first site has, on average.", "With the same couplings, quantum spins S would have mean-field and Curie–Weiss temperatures (S + 1)/S times as large as these classical ones.", "The remaining notes are on the crystal's structure and ground state.", "r²SCAN can choose the wrong magnetic order, or give one to a crystal that really has none."], "caution": "The crystal's structure or ground state is in some doubt; see the notes after the results.", "structure": {"cell": {"a": 3.764, "b": 13.744, "c": 10.255}, "sites": [["Mn", "4c", 0, 0.4275, 0.25], ["Sc", "4a", 0, 0, 0], ["In", "4c", 0, 0.7163, 0.25], ["S", "4c", 0, 0.0414, 0.25], ["S", "8f", 0, 0.373, 0.0347]], "relaxed_in": "r²SCAN", "starting_structure": "a calculated one from the Alexandria database"}, "values": {"neel_temperature_K": null, "mean_field_temperature_K": null, "curie_weiss_temperature_K": -427, "model_keeps_the_order": false, "magnon_bandwidth_meV": null, "mean_spins_with_what_they_induce_μB": {"Mn": 4.87}, "chief_couplings": [{"pair": "Mn–Mn", "distance_Å": 3.76, "neighbours": 2, "spins": "opposed", "J_meV": -24.1}, {"pair": "Mn–Mn", "distance_Å": 5.5, "neighbours": 2, "spins": "parallel", "J_meV": -1.1}, {"pair": "Mn–Mn", "distance_Å": 6.67, "neighbours": 4, "spins": "opposed", "J_meV": -7.3}, {"pair": "Mn–Mn", "distance_Å": 7.13, "neighbours": 4, "spins": "half opposed", "J_meV": -1.8}, {"pair": "Mn–Mn", "distance_Å": 7.32, "neighbours": 4, "spins": "half opposed", "J_meV": -3.1}, {"pair": "Mn–Mn", "distance_Å": 8.89, "neighbours": 4, "spins": "half opposed", "J_meV": -3.1}]}, "ground_state": {"method": "r²SCAN", "program": "dft", "energy_above_hull_meV_per_atom": 93, "magnetic_order": "antiferromagnetic"}, "notes_on_the_results": {"notes": ["In this calculation it is an insulator.", "All of one atom's couplings add up to: Mn +73.9 meV. In such a sum each counts as positive where it favours this order. The model fades them out between 7 and 14 Å, and each sum is of the faded ones, though the chief couplings are given whole. In the model, parallel spins lie 92 meV per spin above this order, with the structure held.", "Cooling periodic samples in UppASD finds nothing that counts as another order, but minimising the model's energy in our own scripts finds a coplanar state, such as a spiral, 0.12 meV per spin below this order. That gain is 0.3% of that state's energy. In that state the Mn–Mn pairs at 7.32 Å that are opposed in this order have a mean cosine of +0.04, and the Mn–Mn pairs at 7.32 Å that are parallel in this order have a mean cosine of +0.04.", "In a classical Monte Carlo (UppASD) a sample that wasn't shaped for the lower state orders at 63 K, against 289 K in mean field. Since that state isn't the collinear order that was calculated, neither of its temperatures is given as a value. Couplings from small turns may not hold so far from the calculated order, so they suggest only that turning some spins would lower it. In one direction the order has next to no stiffness, so the Monte Carlo's figure depends much on the shape of the sample that was simulated, and isn't given as a value.", "The response is on a k-mesh of 40 points, with a smearing of 0.05 eV.", "For Cr, Mn, Fe and Ni, r²SCAN's couplings are usually too strong (judging by Alaei et al., arXiv:2504.15764). Classical spins order too low, which partly hides that in the temperature.", "The remaining notes are on the crystal's structure and ground state.", "Without a U, the gap in r²SCAN of a compound with moments on an open d shell can be several times too narrow."]}, "run_times": {"this_property": ["r²SCAN single point (24 atoms, 36 k-points, spin-polarised, light settings): 11 s on 16 vCPUs (AMD EPYC).", "r²SCAN single point with exchange couplings (24 atoms, 40 k-points, spin-polarised): 10 min on 16 vCPUs (Intel Xeon).", "UppASD, classical Heisenberg Monte Carlo temperature scan with the model's ground state (4 spins and 180 couplings per cell, supercells of some thousands of spins): 6.6 min on 2 vCPUs (AMD EPYC).", "Together these used 3.0 vCPU-hours."]}}